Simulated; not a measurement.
{"material": "amorphous SiO₂/largely crystalline HfO₂ with an oxide layer of 75% Mo and 25% Ti", "family": "dipole layers between amorphous silica and largely crystalline hafnia", "design": {"dopant": "Mo", "codopant": "Ti", "share": 25}, "added_cations_1e14_per_cm2": {"Mo": 5.44, "Ti": 1.81}, "method": "Learned potentials made this structure. NEP89 quenched the two films, and PET-MAD relaxed them, and then, with every mass set to 25 u, melted the middle of the stack at 5000 K, held it at 3200 K for 4.5 ps, cooled it to 1400 K in 9 ps and then to 100 K, and relaxed it. r²SCAN at 500 eV (PAW, Γ point, dipole correction) then relaxed it for up to 12 steps, towards 0.12 eV/Å. Atoms tagged 0 stayed where the potentials put them, and those tagged 2 moved as one body. The undoped stacks' and crystalline oxides' values were calculated beforehand in the DFT code, with the same PAW files. A threshold shift is the vacuum step of a blank, which is the same stack with a layer of HfO₂, less this stack's.", "check_against_measurements": "This method missed its check: for six elements, differences between mean shifts were 0.32 V off, where 0.25 was allowed and predicting no change gives 0.44. That supports a large change's direction, and not its size. The other quantities are unchecked. No measured shift was compared for Mo. Measured with Ti alone, in other stacks: about +0.25 V for 1 nm of its oxide (Maeng et al., Applied Physics Letters 96, 082905, 2010).", "limits": "There is no silicon channel, gate metal or fixed charge, and the layer was put at the interface by hand. The potentials have no explicit long-range electrostatics. PET-MAD's energies favour large dipoles more than r²SCAN's do, so it probably exaggerates differences between layers. The slab's free faces can set its gap. The melt's height is fixed by an assumed volume for each oxide, which the added thickness mostly repeats.", "note": "This is one small glass. Its step scatters from glass to glass by 0.6 to 1.2 V, depending on the layer, so only the mean of many is a prediction. A state's shares are as the DFT code divides it among the atoms, and another division would give other shares.", "zero_of_the_shifts": "The blank only adds HfO₂ to HfO₂, which should shift nothing, yet its vacuum step lies 0.26 ± 0.05 V from that of the stack with no layer, for an unknown cause. So the zero of these shifts is unsure by about that much, and those from the blank were mostly more negative than the measured ones.", "threshold_shift_of_all_cells_V": {"mean": -0.298, "standard_error": 0.073, "cells": 119, "mean_from_the_stack_with_no_layer": -0.015}, "r2SCAN": {"vacuum_step_hafnia_less_silica_eV": 0.167, "slab_gap_eV": 0.705, "highest_filled_state_shares": {"Si": 0.0, "O": 0.95, "Hf": 0.05, "Mo": 0.0, "Ti": 0.0}, "lowest_empty_state_shares": {"Si": 0.02, "O": 0.39, "Hf": 0.0, "Mo": 0.59, "Ti": 0.0}, "threshold_shift_V": -2.569, "largest_force_left_eV_per_angstrom": 0.965, "dopants": {"Mo": {"effective_coordination_number": 3.99, "oxygen_bond_angstrom": 1.791, "share_of_its_oxygens_on_Si": 0.21, "share_of_its_oxygens_on_Hf": 0.46}, "Ti": {"effective_coordination_number": 4.57, "oxygen_bond_angstrom": 1.875, "share_of_its_oxygens_on_Si": 0.3, "share_of_its_oxygens_on_Hf": 0.7}}, "Si_O_Si_bridges": 44, "oxygens_on_one_Si": 8, "O_O_bonds": 0}, "structure_from_the_learned_potentials": {"cell_angstrom": [10.5, 10.5, 30.0], "elements": "Si O O O O O Si Si Si O O Si O O O O Si O Si O O Si Si O O O Si O O Si O O Si Si O Si O Si O O Si Si Si O O O O O Si O O O O O O O O O Si O O O Si O Si O Si O O O Si O Hf Hf Hf O O O O O O O O O O O O Hf Hf Hf O O Hf Hf Hf O Hf Hf O Hf Hf O O O O O Hf O O O Hf Hf O Hf O O O Hf O Hf O O O O O O O O Hf O O O O O O Hf Hf Hf O Hf O O O O O O Mo O Mo O O O O Ti O Mo O O O O O O O O Ti Mo Mo O O O O O Mo O", "tags": "111000101110100101011000000101000111100011001001010100101011011010010101222211222112211111121122212121211122111121112212211112222212212122211122111111111111111111111111111111", "positions_angstrom": [[9.952, 6.485, 10.63], [9.108, 5.464, 9.693], [1.5, 1.32, 12.039], [1.648, 9.165, 5.458], [3.771, 7.743, 5.08], [7.476, 1.032, 5.721], [3.416, 3.472, 12.967], [8.667, 5.42, 8.134], [7.933, 10.118, 13.297], [0.503, 3.633, 11.498], [5.688, 3.545, 11.056], [5.131, 8.196, 5.867], [10.0, 2.372, 13.644], [7.151, 5.95, 8.014], [3.136, 3.356, 7.023], [5.45, 9.341, 10.002], [9.757, 3.975, 6.112], [4.893, 3.049, 16.35], [4.71, 3.02, 6.995], [3.703, 1.728, 10.317], [1.908, 4.268, 9.224], [0.182, 9.459, 6.074], [2.316, 7.725, 5.776], [6.136, 0.165, 7.743], [9.752, 8.157, 5.736], [8.655, 4.036, 7.3], [6.038, 0.501, 6.183], [4.779, 4.177, 13.476], [9.465, 2.635, 5.306], [1.629, 4.573, 10.781], [4.958, 1.707, 6.057], [1.26, 6.576, 5.357], [10.224, 6.617, 5.921], [3.058, 1.031, 11.65], [1.961, 3.351, 13.713], [5.199, 2.348, 10.066], [6.646, 9.142, 13.052], [5.891, 5.716, 7.025], [1.317, 1.88, 8.325], [0.708, 3.971, 6.829], [6.484, 10.362, 9.292], [6.04, 4.308, 12.436], [0.189, 0.71, 8.483], [9.818, 6.382, 7.493], [3.231, 9.941, 11.404], [0.458, 9.828, 7.65], [9.933, 0.17, 5.358], [6.364, 1.223, 10.169], [9.016, 1.282, 6.074], [2.54, 8.838, 14.455], [6.062, 6.858, 5.851], [10.334, 0.212, 9.982], [9.345, 1.273, 7.695], [4.539, 5.926, 7.917], [3.489, 7.729, 9.732], [2.402, 7.455, 7.386], [9.799, 8.064, 10.338], [9.585, 5.311, 5.183], [0.808, 2.628, 12.755], [3.01, 4.327, 11.603], [4.741, 8.423, 7.438], [3.868, 1.896, 12.778], [9.25, 9.592, 10.47], [5.104, 2.772, 8.539], [4.164, 8.776, 10.769], [5.697, 9.625, 5.36], [1.774, 3.389, 7.894], [1.014, 6.082, 10.776], [5.662, 4.224, 6.425], [4.591, 7.899, 12.074], [3.788, 7.325, 8.193], [7.951, 9.722, 9.512], [4.373, 4.444, 24.48], [7.873, 9.696, 24.498], [6.123, 1.78, 23.384], [7.873, 0.664, 23.106], [2.662, 7.138, 21.3], [7.7, 4.563, 18.746], [6.125, 8.402, 24.868], [4.374, 3.191, 22.895], [7.877, 8.446, 22.913], [5.885, 1.18, 17.812], [2.988, 5.452, 17.465], [6.121, 5.591, 24.913], [6.12, 0.345, 24.92], [9.131, 7.845, 16.943], [2.954, 0.391, 17.364], [6.745, 3.11, 17.55], [4.275, 8.577, 20.741], [1.278, 5.158, 16.192], [6.115, 7.182, 21.272], [4.373, 0.664, 23.098], [9.462, 5.89, 19.056], [0.99, 3.299, 20.741], [4.373, 9.698, 24.495], [0.873, 0.665, 23.099], [0.873, 4.445, 24.486], [7.885, 3.399, 20.748], [4.376, 8.444, 22.912], [6.362, 0.596, 19.792], [7.872, 4.444, 24.484], [7.876, 2.105, 19.036], [2.623, 0.348, 24.916], [6.071, 9.62, 21.1], [2.616, 8.506, 19.247], [2.394, 1.897, 21.189], [2.625, 7.034, 23.393], [9.62, 3.152, 24.859], [9.558, 1.964, 21.148], [8.164, 10.046, 19.752], [2.478, 0.554, 19.665], [1.062, 8.435, 20.793], [9.626, 8.404, 24.869], [7.737, 8.371, 20.855], [9.679, 4.53, 20.524], [7.454, 1.132, 13.502], [7.874, 5.919, 23.1], [9.622, 1.782, 23.388], [0.633, 6.955, 19.371], [9.625, 7.035, 23.394], [2.625, 5.593, 24.913], [2.142, 4.674, 20.044], [10.194, 5.225, 14.746], [9.605, 7.625, 21.255], [2.687, 9.819, 21.279], [2.624, 3.152, 24.851], [0.869, 3.192, 22.902], [9.624, 0.347, 24.92], [2.623, 1.781, 23.382], [7.873, 3.192, 22.898], [6.384, 4.684, 20.973], [9.623, 5.592, 24.914], [0.875, 5.917, 23.099], [0.547, 10.113, 19.793], [0.874, 8.443, 22.912], [9.668, 0.958, 19.308], [0.873, 9.699, 24.494], [6.124, 7.035, 23.392], [6.122, 3.15, 24.853], [2.632, 6.431, 19.227], [6.382, 1.959, 21.178], [3.526, 2.417, 18.785], [4.375, 5.917, 23.095], [2.623, 8.405, 24.866], [8.907, 9.896, 12.03], [8.6, 9.679, 14.717], [5.942, 7.43, 13.227], [7.429, 3.869, 13.125], [2.897, 7.648, 15.588], [4.623, 6.869, 19.391], [6.776, 9.313, 17.029], [7.716, 7.007, 19.309], [4.483, 10.279, 19.349], [6.184, 5.82, 19.652], [10.367, 5.067, 17.525], [9.392, 6.542, 13.853], [9.324, 0.196, 17.351], [10.381, 7.884, 13.955], [2.146, 3.362, 16.531], [7.822, 2.971, 15.868], [5.28, 4.448, 18.352], [9.271, 6.144, 12.088], [0.825, 2.073, 19.099], [5.022, 7.25, 14.623], [8.244, 2.629, 14.153], [3.682, 3.588, 17.52], [4.565, 10.316, 17.038], [1.45, 7.335, 16.581], [6.252, 5.915, 12.19], [4.153, 8.468, 16.787], [4.856, 0.271, 15.446], [7.66, 6.964, 14.21], [8.443, 9.365, 16.55], [2.712, 6.017, 14.803]]}, "structure_after_r2SCAN": {"cell_angstrom": [10.5, 10.5, 30.0], "elements": "Si O O O O O Si Si Si O O Si O O O O Si O Si O O Si Si O O O Si O O Si O O Si Si O Si O Si O O Si Si Si O O O O O Si O O O O O O O O O Si O O O Si O Si O Si O O O Si O Hf Hf Hf O O O O O O O O O O O O Hf Hf Hf O O Hf Hf Hf O Hf Hf O Hf Hf O O O O O Hf O O O Hf Hf O Hf O O O Hf O Hf O O O O O O O O Hf O O O O O O Hf Hf Hf O Hf O O O O O O Mo O Mo O O O O Ti O Mo O O O O O O O O Ti Mo Mo O O O O O Mo O", "tags": "111000101110100101011000000101000111100011001001010100101011011010010101222211222112211111121122212121211122111121112212211112222212212122211122111111111111111111111111111111", "positions_angstrom": [[9.932, 6.427, 10.691], [9.104, 5.434, 9.696], [1.54, 1.25, 11.984], [1.648, 9.165, 5.458], [3.771, 7.743, 5.08], [7.476, 1.032, 5.721], [3.42, 3.452, 13.0], [8.667, 5.42, 8.134], [7.834, 10.042, 13.154], [0.513, 3.562, 11.48], [5.734, 3.453, 11.048], [5.131, 8.196, 5.867], [10.012, 2.203, 13.567], [7.151, 5.95, 8.014], [3.136, 3.356, 7.023], [5.473, 9.288, 9.98], [9.757, 3.975, 6.112], [5.08, 2.382, 16.226], [4.71, 3.02, 6.995], [3.757, 1.653, 10.318], [1.93, 4.242, 9.236], [0.182, 9.459, 6.074], [2.316, 7.725, 5.776], [6.136, 0.165, 7.743], [9.752, 8.157, 5.736], [8.655, 4.036, 7.3], [6.038, 0.501, 6.183], [4.834, 4.091, 13.458], [9.465, 2.635, 5.306], [1.628, 4.537, 10.794], [4.958, 1.707, 6.057], [1.26, 6.576, 5.357], [10.224, 6.617, 5.921], [3.112, 0.976, 11.658], [1.931, 3.25, 13.728], [5.24, 2.283, 10.048], [6.554, 9.098, 12.92], [5.891, 5.716, 7.025], [1.317, 1.88, 8.325], [0.708, 3.971, 6.829], [6.506, 10.302, 9.272], [6.09, 4.215, 12.424], [0.189, 0.71, 8.483], [9.818, 6.382, 7.493], [3.313, 9.887, 11.454], [0.458, 9.828, 7.65], [9.933, 0.17, 5.358], [6.413, 1.169, 10.136], [9.016, 1.282, 6.074], [2.735, 8.345, 14.517], [6.062, 6.858, 5.851], [10.328, 0.176, 9.963], [9.345, 1.273, 7.695], [4.539, 5.926, 7.917], [3.471, 7.732, 9.718], [2.402, 7.455, 7.386], [9.804, 7.998, 10.323], [9.585, 5.311, 5.183], [0.815, 2.524, 12.706], [2.995, 4.298, 11.643], [4.741, 8.423, 7.438], [3.864, 1.87, 12.795], [9.258, 9.524, 10.416], [5.104, 2.772, 8.539], [4.206, 8.712, 10.784], [5.697, 9.625, 5.36], [1.774, 3.389, 7.894], [1.003, 6.033, 10.79], [5.662, 4.224, 6.425], [4.64, 7.76, 12.008], [3.788, 7.325, 8.193], [7.973, 9.645, 9.433], [4.691, 3.543, 24.372], [8.191, 8.796, 24.391], [6.44, 0.879, 23.276], [8.191, -0.236, 22.998], [2.962, 6.268, 21.186], [7.958, 3.753, 18.704], [6.442, 7.502, 24.76], [4.692, 2.29, 22.788], [8.194, 7.545, 22.805], [6.111, 0.456, 17.724], [3.195, 4.779, 17.263], [6.438, 4.691, 24.805], [6.437, -0.555, 24.812], [9.268, 7.185, 15.938], [3.062, -0.42, 17.277], [6.918, 2.391, 17.515], [4.562, 7.742, 20.654], [1.467, 4.544, 16.006], [6.465, 6.308, 21.16], [4.691, -0.237, 22.99], [9.767, 5.054, 19.03], [1.302, 2.444, 20.641], [4.69, 8.798, 24.388], [1.19, -0.236, 22.991], [1.19, 3.545, 24.378], [8.167, 2.541, 20.677], [4.693, 7.543, 22.804], [6.669, -0.24, 19.651], [8.189, 3.543, 24.376], [8.168, 1.283, 18.912], [2.941, -0.552, 24.808], [6.357, 8.755, 20.928], [2.9, 7.682, 19.157], [2.718, 1.054, 21.067], [2.942, 6.133, 23.285], [9.937, 2.251, 24.751], [9.86, 1.087, 21.046], [8.474, 9.216, 19.665], [2.731, -0.292, 19.576], [1.352, 7.576, 20.695], [9.944, 7.504, 24.761], [8.047, 7.526, 20.747], [9.99, 3.636, 20.425], [7.381, 1.066, 13.315], [8.191, 5.019, 22.992], [9.94, 0.882, 23.28], [0.95, 6.117, 19.245], [9.942, 6.134, 23.286], [2.942, 4.692, 24.806], [2.416, 3.795, 19.804], [10.399, 5.119, 14.594], [9.901, 6.698, 21.113], [2.98, 8.967, 21.188], [2.942, 2.252, 24.743], [1.186, 2.291, 22.794], [9.942, -0.553, 24.812], [2.941, 0.88, 23.274], [8.19, 2.292, 22.791], [6.666, 3.824, 20.891], [9.94, 4.692, 24.806], [1.192, 5.016, 22.992], [0.816, 9.266, 19.721], [1.191, 7.542, 22.804], [9.947, 0.126, 19.235], [1.191, 8.798, 24.387], [6.441, 6.134, 23.284], [6.44, 2.25, 24.745], [2.95, 5.608, 19.123], [6.698, 1.078, 21.062], [3.724, 1.624, 18.558], [4.692, 5.016, 22.987], [2.941, 7.504, 24.758], [8.885, 9.827, 11.957], [8.562, 9.653, 14.581], [6.046, 7.28, 13.141], [7.45, 3.799, 13.176], [3.082, 7.066, 15.547], [4.932, 6.086, 19.297], [7.077, 8.648, 16.902], [8.05, 6.203, 19.163], [4.748, 9.497, 19.2], [6.482, 4.988, 19.58], [10.539, 4.414, 17.322], [9.601, 6.558, 13.946], [9.643, -0.694, 17.221], [10.729, 7.788, 13.686], [2.297, 2.696, 16.396], [7.957, 2.516, 15.819], [5.484, 3.675, 18.306], [9.3, 6.098, 12.161], [1.108, 1.224, 19.008], [5.12, 6.884, 14.497], [8.254, 2.452, 14.07], [3.835, 2.869, 17.37], [4.715, 9.615, 17.002], [1.616, 6.71, 16.489], [6.322, 5.793, 12.063], [4.408, 7.767, 16.756], [5.061, -0.405, 15.424], [7.734, 7.034, 13.978], [8.617, 8.813, 16.202], [2.905, 5.493, 14.654]]}, "run_times": ["melt and quench of 2 cells with the learned potential PET-MAD, 64 runs (174 atoms): 2,381 to 6,620 s each on 4 vCPUs (AMD EPYC, Intel Xeon).", "r²SCAN relaxation, 127 runs (174 atoms): 99 to 1,526 s each on 16 vCPUs (AMD EPYC, Intel Xeon).", "HSE06 single point, 4 runs (174 atoms): 614 to 946 s each on 16 vCPUs (AMD EPYC, Intel Xeon)."]}